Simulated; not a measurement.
{"series": "O K edges: perfect cells of amorphous In–Ga–Zn oxide (In:Ga:Zn = 2:2:1)", "what_changes": "the cell, or the atom", "about": "These values are gathered from the members' own records, and the series may have further members that aren't given here. A pair of members is compared in the methods that have both. The methods disagree on it if two put it in opposite orders, each by more than any stated margin, and it's otherwise too close to tell if one is within that margin. Signs are counted likewise. A percentage is null where the mean size is within the margin. Agreement between methods doesn't show that they're right.", "quantities": [{"quantity": "the edge of an O drawn at random, in eV", "methods_and_checks": ["Plane-wave PAW DFT in VASP 6.6.1, with the potentials In_d, Ga_d_GW, Zn, O and H, at 450 eV, in a periodic amorphous cell of about 72 metal atoms, made self-consistent at the one k-point (¼, ¼, ¼). Each run begins with a rough one in PBEsol, which in a charged cell gives a BRMIX warning, as it starts from neutral atoms. Every run is a single point at a structure that r²SCAN relaxed in our DFT code, in a cell that a learned potential had quenched. The O K edge is the absorption of X-rays by one O's 1s electron, in the dipole approximation, as the mean of three polarisations. The cell is made self-consistent, without spin, with a whole 1s electron or half of one taken from that O and from the cell, in the meta-GGA r²SCAN or LAK. With that density held, the empty levels are found at four special k-points. A line's energy is its level, plus the cost in total energy of the whole hole in the same functional, plus one constant for each method, which puts crystalline ZnO's highest peak at 537.6 eV, the median of seven published spectra, which span 1.1 eV. Lines are Gaussians, 1 eV wide at half height, and there are no vibrations or excitations of a second electron. Everything is for 528 to 548 eV. The edge is where the cross-section first reaches 0.25 Mb, the mean energy is weighted by it, and a peak is a maximum that stands out by 3% of the highest. An initial-state shift is the depth of r²SCAN's 1s level with no hole, less the mean in the perfect cell. The O were drawn at random. In, Ga and Zn count as bonded to O within 2.65, 2.35 and 2.5 Å, and to H within 2.45, 2.2 and 2.25, and H to O within 1.3. At three sites in r²SCAN with a whole hole, a 3×3×3 mesh in place of the four k-points changed the cross-section by 1% on average, and moved the edge and peaks by at most 0.1 eV, though a faint peak can come or go. No larger cell was tried, and no second code has repeated a spectrum. Six measured peaks of crystalline β-Ga₂O₃, In₂O₃ and Mg(OH)₂ were compared with our nearest ones. On the scale that we had fixed beforehand, from the highest peaks of ZnO and MgO, r²SCAN's with a whole hole were 1.0 eV off on average, or 30% of the peaks' spacing, which misses our bar of 15%. That matched different peaks of MgO, so after seeing the spectra we set the scale here on ZnO alone. On it the miss is 0.5 eV (15%) with a whole hole in either functional, which is no fresh test. Half a hole does as well on the oxides, but gives no separate first peak in the hydroxide. The heights weren't checked, and we found no measured spectrum of a film like these or of a defect."], "members": [{"member": "cell 1, O 117 (In2Ga)", "r²SCAN, whole hole": 531.79, "r²SCAN, half a hole": 531.75, "LAK, whole hole": 531.77}, {"member": "cell 1, O 122 (InGa2)", "r²SCAN, whole hole": 532.29, "r²SCAN, half a hole": 532.31, "LAK, whole hole": 532.26}, {"member": "cell 1, O 134 (In3Zn)", "r²SCAN, whole hole": 531.69, "r²SCAN, half a hole": 531.54, "LAK, whole hole": 531.66}, {"member": "cell 1, O 141 (InGa2)", "r²SCAN, whole hole": 532.29, "r²SCAN, half a hole": 532.24, "LAK, whole hole": 532.19}, {"member": "cell 1, O 152 (In2Ga)", "r²SCAN, whole hole": 531.62, "r²SCAN, half a hole": 531.47, "LAK, whole hole": 531.57}, {"member": "cell 1, O 166 (InGaZn)", "r²SCAN, whole hole": 532.13, "r²SCAN, half a hole": 532.1, "LAK, whole hole": 532.06}, {"member": "cell 1, O 85 (In2Ga)", "r²SCAN, whole hole": 531.95, "r²SCAN, half a hole": 531.76, "LAK, whole hole": 531.93}, {"member": "cell 1, O 99 (InGa2)", "r²SCAN, whole hole": 532.39, "r²SCAN, half a hole": 532.41, "LAK, whole hole": 532.33}, {"member": "cell 2, O 112 (In2Ga)", "r²SCAN, whole hole": 531.99, "r²SCAN, half a hole": 531.9, "LAK, whole hole": 531.96}, {"member": "cell 2, O 130 (Ga3)", "r²SCAN, whole hole": 533.35, "r²SCAN, half a hole": 533.44, "LAK, whole hole": 533.32}, {"member": "cell 2, O 137 (In3)", "r²SCAN, whole hole": 531.22, "r²SCAN, half a hole": 530.97, "LAK, whole hole": 531.2}, {"member": "cell 2, O 141 (Ga2Zn)", "r²SCAN, whole hole": 532.13, "r²SCAN, half a hole": 532.35, "LAK, whole hole": 532.07}, {"member": "cell 2, O 146 (Ga2Zn)", "r²SCAN, whole hole": 532.02, "r²SCAN, half a hole": 532.12, "LAK, whole hole": 532.02}, {"member": "cell 2, O 161 (In3Zn)", "r²SCAN, whole hole": 531.87, "r²SCAN, half a hole": 531.69, "LAK, whole hole": 531.81}, {"member": "cell 2, O 75 (InGaZn)", "r²SCAN, whole hole": 531.52, "r²SCAN, half a hole": 531.34, "LAK, whole hole": 531.56}, {"member": "cell 2, O 99 (In2Zn)", "r²SCAN, whole hole": 531.13, "r²SCAN, half a hole": 530.94, "LAK, whole hole": 531.04}, {"member": "cell 3, O 102 (In2Ga)", "r²SCAN, whole hole": 531.74, "r²SCAN, half a hole": 531.87, "LAK, whole hole": 531.68}, {"member": "cell 3, O 104 (InGa2Zn)", "r²SCAN, whole hole": 532.32, "r²SCAN, half a hole": 532.35, "LAK, whole hole": 532.29}, {"member": "cell 3, O 112 (In3)", "r²SCAN, whole hole": 530.84, "r²SCAN, half a hole": 530.79, "LAK, whole hole": 530.79}, {"member": "cell 3, O 139 (InGaZn)", "r²SCAN, whole hole": 532.18, "r²SCAN, half a hole": 532.12, "LAK, whole hole": 532.12}, {"member": "cell 3, O 143 (In3Zn)", "r²SCAN, whole hole": 531.87, "r²SCAN, half a hole": 531.7, "LAK, whole hole": 531.82}, {"member": "cell 3, O 164 (InZn2)", "r²SCAN, whole hole": 531.3, "r²SCAN, half a hole": 531.29, "LAK, whole hole": 531.18}, {"member": "cell 3, O 87 (In3Ga)", "r²SCAN, whole hole": 531.79, "r²SCAN, half a hole": 531.62, "LAK, whole hole": 531.73}, {"member": "cell 3, O 98 (In2Zn)", "r²SCAN, whole hole": 531.54, "r²SCAN, half a hole": 531.5, "LAK, whole hole": 531.5}, {"member": "cell 4, O 118 (In2Zn2)", "r²SCAN, whole hole": 531.38, "r²SCAN, half a hole": 531.33, "LAK, whole hole": 531.31}, {"member": "cell 4, O 121 (InGaZn)", "r²SCAN, whole hole": 531.32, "r²SCAN, half a hole": 531.34, "LAK, whole hole": 531.22}, {"member": "cell 4, O 137 (In2Ga)", "r²SCAN, whole hole": 531.52, "r²SCAN, half a hole": 531.41, "LAK, whole hole": 531.51}, {"member": "cell 4, O 146 (InGaZn)", "r²SCAN, whole hole": 531.63, "r²SCAN, half a hole": 531.72, "LAK, whole hole": 531.55}, {"member": "cell 4, O 148 (InGa2Zn)", "r²SCAN, whole hole": 532.8, "r²SCAN, half a hole": 532.89, "LAK, whole hole": 532.76}, {"member": "cell 4, O 162 (In2Ga)", "r²SCAN, whole hole": 531.81, "r²SCAN, half a hole": 531.68, "LAK, whole hole": 531.74}, {"member": "cell 4, O 72 (InGa2)", "r²SCAN, whole hole": 532.53, "r²SCAN, half a hole": 532.72, "LAK, whole hole": 532.43}, {"member": "cell 4, O 78 (InGaZn)", "r²SCAN, whole hole": 531.52, "r²SCAN, half a hole": 531.48, "LAK, whole hole": 531.44}, {"member": "cell 5, O 104 (GaZn2)", "r²SCAN, whole hole": 532.32, "r²SCAN, half a hole": 532.24, "LAK, whole hole": 532.25}, {"member": "cell 5, O 112 (In3Zn)", "r²SCAN, whole hole": 531.8, "r²SCAN, half a hole": 531.71, "LAK, whole hole": 531.72}, {"member": "cell 5, O 120 (In3Zn)", "r²SCAN, whole hole": 531.94, "r²SCAN, half a hole": 531.78, "LAK, whole hole": 531.91}, {"member": "cell 5, O 152 (In2GaZn)", "r²SCAN, whole hole": 532.4, "r²SCAN, half a hole": 532.28, "LAK, whole hole": 532.4}, {"member": "cell 5, O 167 (InGaZn2)", "r²SCAN, whole hole": 532.51, "r²SCAN, half a hole": 532.47, "LAK, whole hole": 532.44}, {"member": "cell 5, O 74 (In2Ga)", "r²SCAN, whole hole": 531.73, "r²SCAN, half a hole": 531.48, "LAK, whole hole": 531.68}, {"member": "cell 5, O 83 (In2Ga)", "r²SCAN, whole hole": 531.71, "r²SCAN, half a hole": 531.43, "LAK, whole hole": 531.64}, {"member": "cell 5, O 85 (InGa2)", "r²SCAN, whole hole": 532.53, "r²SCAN, half a hole": 532.59, "LAK, whole hole": 532.52}, {"member": "cell 6, O 121 (In2Ga)", "r²SCAN, whole hole": 531.7, "r²SCAN, half a hole": 531.57, "LAK, whole hole": 531.66}, {"member": "cell 6, O 122 (In3Ga)", "r²SCAN, whole hole": 531.65, "r²SCAN, half a hole": 531.54, "LAK, whole hole": 531.56}, {"member": "cell 6, O 124 (InGa2)", "r²SCAN, whole hole": 532.41, "r²SCAN, half a hole": 532.43, "LAK, whole hole": 532.39}, {"member": "cell 6, O 132 (In2GaZn)", "r²SCAN, whole hole": 532.26, "r²SCAN, half a hole": 532.23, "LAK, whole hole": 532.29}, {"member": "cell 6, O 152 (InGa2)", "r²SCAN, whole hole": 532.34, "r²SCAN, half a hole": 532.31, "LAK, whole hole": 532.26}, {"member": "cell 6, O 81 (InGa2)", "r²SCAN, whole hole": 532.48, "r²SCAN, half a hole": 532.4, "LAK, whole hole": 532.41}, {"member": "cell 6, O 91 (InGa2)", "r²SCAN, whole hole": 532.27, "r²SCAN, half a hole": 532.37, "LAK, whole hole": 532.19}, {"member": "cell 6, O 93 (In2Ga)", "r²SCAN, whole hole": 531.4, "r²SCAN, half a hole": 531.3, "LAK, whole hole": 531.33}, {"member": "cell 7, O 102 (InGaZn)", "r²SCAN, whole hole": 531.93, "r²SCAN, half a hole": 531.85, "LAK, whole hole": 531.8}, {"member": "cell 7, O 139 (In2Ga2)", "r²SCAN, whole hole": 532.21, "r²SCAN, half a hole": 532.17, "LAK, whole hole": 532.16}, {"member": "cell 7, O 140 (In2GaZn)", "r²SCAN, whole hole": 532.46, "r²SCAN, half a hole": 532.33, "LAK, whole hole": 532.43}, {"member": "cell 7, O 153 (In3Ga)", "r²SCAN, whole hole": 532.02, "r²SCAN, half a hole": 531.85, "LAK, whole hole": 531.97}, {"member": "cell 7, O 157 (In3Ga)", "r²SCAN, whole hole": 531.69, "r²SCAN, half a hole": 531.69, "LAK, whole hole": 531.62}, {"member": "cell 7, O 74 (InGaZn2)", "r²SCAN, whole hole": 532.57, "r²SCAN, half a hole": 532.62, "LAK, whole hole": 532.55}, {"member": "cell 7, O 77 (InGa2)", "r²SCAN, whole hole": 532.57, "r²SCAN, half a hole": 532.6, "LAK, whole hole": 532.56}, {"member": "cell 7, O 92 (InGa2Zn)", "r²SCAN, whole hole": 532.23, "r²SCAN, half a hole": 532.4, "LAK, whole hole": 532.08}, {"member": "cell 8, O 102 (InGa2)", "r²SCAN, whole hole": 532.34, "r²SCAN, half a hole": 532.11, "LAK, whole hole": 532.28}, {"member": "cell 8, O 130 (InGa2)", "r²SCAN, whole hole": 532.3, "r²SCAN, half a hole": 532.16, "LAK, whole hole": 532.25}, {"member": "cell 8, O 140 (In2GaZn)", "r²SCAN, whole hole": 532.09, "r²SCAN, half a hole": 531.97, "LAK, whole hole": 532.05}, {"member": "cell 8, O 141 (In3Zn)", "r²SCAN, whole hole": 531.79, "r²SCAN, half a hole": 531.65, "LAK, whole hole": 531.72}, {"member": "cell 8, O 164 (InGaZn)", "r²SCAN, whole hole": 531.83, "r²SCAN, half a hole": 531.74, "LAK, whole hole": 531.8}, {"member": "cell 8, O 167 (InGa2)", "r²SCAN, whole hole": 532.23, "r²SCAN, half a hole": 532.07, "LAK, whole hole": 532.15}, {"member": "cell 8, O 88 (In2GaZn)", "r²SCAN, whole hole": 531.96, "r²SCAN, half a hole": 531.86, "LAK, whole hole": 531.95}, {"member": "cell 8, O 98 (InGaZn2)", "r²SCAN, whole hole": 532.33, "r²SCAN, half a hole": 532.2, "LAK, whole hole": 532.24}], "agreement": {"margin": 0.1, "all methods": {"on_each_member's_sign": {"agree": 64, "disagree": 0}, "on_each_pair's_order": {"agree": 1593, "disagree": 22, "too_close_to_tell": 401}}, "r²SCAN, half a hole against r²SCAN, whole hole": {"on_each_member's_sign": {"agree": 64, "disagree": 0}, "on_each_pair's_order": {"agree": 1622, "disagree": 11, "too_close_to_tell": 383}, "mean_difference": -0.0614, "mean_absolute_difference_as_percent_of_the_mean_size": 0.0, "mean_absolute_difference_in_changes_between_members_as_percent_of_their_mean_size": 24.9}, "LAK, whole hole against r²SCAN, whole hole": {"on_each_member's_sign": {"agree": 64, "disagree": 0}, "on_each_pair's_order": {"agree": 1703, "disagree": 0, "too_close_to_tell": 313}, "mean_difference": -0.053, "mean_absolute_difference_as_percent_of_the_mean_size": 0.0, "mean_absolute_difference_in_changes_between_members_as_percent_of_their_mean_size": 7.8}}}, {"quantity": "the mean energy of an O drawn at random, in eV", "methods_and_checks": ["Plane-wave PAW DFT in VASP 6.6.1, with the potentials In_d, Ga_d_GW, Zn, O and H, at 450 eV, in a periodic amorphous cell of about 72 metal atoms, made self-consistent at the one k-point (¼, ¼, ¼). Each run begins with a rough one in PBEsol, which in a charged cell gives a BRMIX warning, as it starts from neutral atoms. Every run is a single point at a structure that r²SCAN relaxed in our DFT code, in a cell that a learned potential had quenched. The O K edge is the absorption of X-rays by one O's 1s electron, in the dipole approximation, as the mean of three polarisations. The cell is made self-consistent, without spin, with a whole 1s electron or half of one taken from that O and from the cell, in the meta-GGA r²SCAN or LAK. With that density held, the empty levels are found at four special k-points. A line's energy is its level, plus the cost in total energy of the whole hole in the same functional, plus one constant for each method, which puts crystalline ZnO's highest peak at 537.6 eV, the median of seven published spectra, which span 1.1 eV. Lines are Gaussians, 1 eV wide at half height, and there are no vibrations or excitations of a second electron. Everything is for 528 to 548 eV. The edge is where the cross-section first reaches 0.25 Mb, the mean energy is weighted by it, and a peak is a maximum that stands out by 3% of the highest. An initial-state shift is the depth of r²SCAN's 1s level with no hole, less the mean in the perfect cell. The O were drawn at random. In, Ga and Zn count as bonded to O within 2.65, 2.35 and 2.5 Å, and to H within 2.45, 2.2 and 2.25, and H to O within 1.3. At three sites in r²SCAN with a whole hole, a 3×3×3 mesh in place of the four k-points changed the cross-section by 1% on average, and moved the edge and peaks by at most 0.1 eV, though a faint peak can come or go. No larger cell was tried, and no second code has repeated a spectrum. Six measured peaks of crystalline β-Ga₂O₃, In₂O₃ and Mg(OH)₂ were compared with our nearest ones. On the scale that we had fixed beforehand, from the highest peaks of ZnO and MgO, r²SCAN's with a whole hole were 1.0 eV off on average, or 30% of the peaks' spacing, which misses our bar of 15%. That matched different peaks of MgO, so after seeing the spectra we set the scale here on ZnO alone. On it the miss is 0.5 eV (15%) with a whole hole in either functional, which is no fresh test. Half a hole does as well on the oxides, but gives no separate first peak in the hydroxide. The heights weren't checked, and we found no measured spectrum of a film like these or of a defect."], "members": [{"member": "cell 1, O 117 (In2Ga)", "r²SCAN, whole hole": 538.25, "r²SCAN, half a hole": 538.48, "LAK, whole hole": 538.22}, {"member": "cell 1, O 122 (InGa2)", "r²SCAN, whole hole": 538.25, "r²SCAN, half a hole": 538.66, "LAK, whole hole": 538.22}, {"member": "cell 1, O 134 (In3Zn)", "r²SCAN, whole hole": 538.68, "r²SCAN, half a hole": 538.89, "LAK, whole hole": 538.66}, {"member": "cell 1, O 141 (InGa2)", "r²SCAN, whole hole": 538.71, "r²SCAN, half a hole": 539.08, "LAK, whole hole": 538.67}, {"member": "cell 1, O 152 (In2Ga)", "r²SCAN, whole hole": 538.48, "r²SCAN, half a hole": 538.71, "LAK, whole hole": 538.48}, {"member": "cell 1, O 166 (InGaZn)", "r²SCAN, whole hole": 538.22, "r²SCAN, half a hole": 538.49, "LAK, whole hole": 538.19}, {"member": "cell 1, O 85 (In2Ga)", "r²SCAN, whole hole": 537.93, "r²SCAN, half a hole": 538.13, "LAK, whole hole": 537.94}, {"member": "cell 1, O 99 (InGa2)", "r²SCAN, whole hole": 538.25, "r²SCAN, half a hole": 538.61, "LAK, whole hole": 538.23}, {"member": "cell 2, O 112 (In2Ga)", "r²SCAN, whole hole": 538.11, "r²SCAN, half a hole": 538.33, "LAK, whole hole": 538.07}, {"member": "cell 2, O 130 (Ga3)", "r²SCAN, whole hole": 538.62, "r²SCAN, half a hole": 539.18, "LAK, whole hole": 538.58}, {"member": "cell 2, O 137 (In3)", "r²SCAN, whole hole": 538.25, "r²SCAN, half a hole": 538.39, "LAK, whole hole": 538.24}, {"member": "cell 2, O 141 (Ga2Zn)", "r²SCAN, whole hole": 538.4, "r²SCAN, half a hole": 538.77, "LAK, whole hole": 538.34}, {"member": "cell 2, O 146 (Ga2Zn)", "r²SCAN, whole hole": 538.54, "r²SCAN, half a hole": 538.97, "LAK, whole hole": 538.54}, {"member": "cell 2, O 161 (In3Zn)", "r²SCAN, whole hole": 538.22, "r²SCAN, half a hole": 538.44, "LAK, whole hole": 538.22}, {"member": "cell 2, O 75 (InGaZn)", "r²SCAN, whole hole": 538.09, "r²SCAN, half a hole": 538.37, "LAK, whole hole": 538.04}, {"member": "cell 2, O 99 (In2Zn)", "r²SCAN, whole hole": 538.57, "r²SCAN, half a hole": 538.77, "LAK, whole hole": 538.52}, {"member": "cell 3, O 102 (In2Ga)", "r²SCAN, whole hole": 538.05, "r²SCAN, half a hole": 538.31, "LAK, whole hole": 538.02}, {"member": "cell 3, O 104 (InGa2Zn)", "r²SCAN, whole hole": 538.83, "r²SCAN, half a hole": 539.16, "LAK, whole hole": 538.81}, {"member": "cell 3, O 112 (In3)", "r²SCAN, whole hole": 538.18, "r²SCAN, half a hole": 538.14, "LAK, whole hole": 538.14}, {"member": "cell 3, O 139 (InGaZn)", "r²SCAN, whole hole": 538.76, "r²SCAN, half a hole": 539.06, "LAK, whole hole": 538.71}, {"member": "cell 3, O 143 (In3Zn)", "r²SCAN, whole hole": 538.61, "r²SCAN, half a hole": 538.75, "LAK, whole hole": 538.59}, {"member": "cell 3, O 164 (InZn2)", "r²SCAN, whole hole": 538.36, "r²SCAN, half a hole": 538.51, "LAK, whole hole": 538.29}, {"member": "cell 3, O 87 (In3Ga)", "r²SCAN, whole hole": 538.25, "r²SCAN, half a hole": 538.44, "LAK, whole hole": 538.25}, {"member": "cell 3, O 98 (In2Zn)", "r²SCAN, whole hole": 538.63, "r²SCAN, half a hole": 538.74, "LAK, whole hole": 538.58}, {"member": "cell 4, O 118 (In2Zn2)", "r²SCAN, whole hole": 538.63, "r²SCAN, half a hole": 538.8, "LAK, whole hole": 538.59}, {"member": "cell 4, O 121 (InGaZn)", "r²SCAN, whole hole": 538.53, "r²SCAN, half a hole": 538.81, "LAK, whole hole": 538.47}, {"member": "cell 4, O 137 (In2Ga)", "r²SCAN, whole hole": 538.64, "r²SCAN, half a hole": 538.85, "LAK, whole hole": 538.63}, {"member": "cell 4, O 146 (InGaZn)", "r²SCAN, whole hole": 538.69, "r²SCAN, half a hole": 539.06, "LAK, whole hole": 538.64}, {"member": "cell 4, O 148 (InGa2Zn)", "r²SCAN, whole hole": 538.43, "r²SCAN, half a hole": 538.77, "LAK, whole hole": 538.41}, {"member": "cell 4, O 162 (In2Ga)", "r²SCAN, whole hole": 538.51, "r²SCAN, half a hole": 538.79, "LAK, whole hole": 538.5}, {"member": "cell 4, O 72 (InGa2)", "r²SCAN, whole hole": 538.78, "r²SCAN, half a hole": 539.2, "LAK, whole hole": 538.71}, {"member": "cell 4, O 78 (InGaZn)", "r²SCAN, whole hole": 538.46, "r²SCAN, half a hole": 538.8, "LAK, whole hole": 538.41}, {"member": "cell 5, O 104 (GaZn2)", "r²SCAN, whole hole": 538.45, "r²SCAN, half a hole": 538.81, "LAK, whole hole": 538.4}, {"member": "cell 5, O 112 (In3Zn)", "r²SCAN, whole hole": 538.24, "r²SCAN, half a hole": 538.41, "LAK, whole hole": 538.2}, {"member": "cell 5, O 120 (In3Zn)", "r²SCAN, whole hole": 538.06, "r²SCAN, half a hole": 538.3, "LAK, whole hole": 538.03}, {"member": "cell 5, O 152 (In2GaZn)", "r²SCAN, whole hole": 539.01, "r²SCAN, half a hole": 539.26, "LAK, whole hole": 539.0}, {"member": "cell 5, O 167 (InGaZn2)", "r²SCAN, whole hole": 538.19, "r²SCAN, half a hole": 538.45, "LAK, whole hole": 538.11}, {"member": "cell 5, O 74 (In2Ga)", "r²SCAN, whole hole": 538.74, "r²SCAN, half a hole": 538.96, "LAK, whole hole": 538.7}, {"member": "cell 5, O 83 (In2Ga)", "r²SCAN, whole hole": 538.36, "r²SCAN, half a hole": 538.61, "LAK, whole hole": 538.35}, {"member": "cell 5, O 85 (InGa2)", "r²SCAN, whole hole": 538.42, "r²SCAN, half a hole": 538.79, "LAK, whole hole": 538.41}, {"member": "cell 6, O 121 (In2Ga)", "r²SCAN, whole hole": 538.22, "r²SCAN, half a hole": 538.48, "LAK, whole hole": 538.19}, {"member": "cell 6, O 122 (In3Ga)", "r²SCAN, whole hole": 538.16, "r²SCAN, half a hole": 538.27, "LAK, whole hole": 538.16}, {"member": "cell 6, O 124 (InGa2)", "r²SCAN, whole hole": 538.83, "r²SCAN, half a hole": 539.16, "LAK, whole hole": 538.81}, {"member": "cell 6, O 132 (In2GaZn)", "r²SCAN, whole hole": 538.62, "r²SCAN, half a hole": 538.97, "LAK, whole hole": 538.61}, {"member": "cell 6, O 152 (InGa2)", "r²SCAN, whole hole": 538.81, "r²SCAN, half a hole": 539.18, "LAK, whole hole": 538.78}, {"member": "cell 6, O 81 (InGa2)", "r²SCAN, whole hole": 538.76, "r²SCAN, half a hole": 539.2, "LAK, whole hole": 538.74}, {"member": "cell 6, O 91 (InGa2)", "r²SCAN, whole hole": 538.71, "r²SCAN, half a hole": 539.07, "LAK, whole hole": 538.69}, {"member": "cell 6, O 93 (In2Ga)", "r²SCAN, whole hole": 538.42, "r²SCAN, half a hole": 538.62, "LAK, whole hole": 538.38}, {"member": "cell 7, O 102 (InGaZn)", "r²SCAN, whole hole": 538.88, "r²SCAN, half a hole": 539.14, "LAK, whole hole": 538.83}, {"member": "cell 7, O 139 (In2Ga2)", "r²SCAN, whole hole": 538.67, "r²SCAN, half a hole": 538.91, "LAK, whole hole": 538.64}, {"member": "cell 7, O 140 (In2GaZn)", "r²SCAN, whole hole": 538.48, "r²SCAN, half a hole": 538.83, "LAK, whole hole": 538.46}, {"member": "cell 7, O 153 (In3Ga)", "r²SCAN, whole hole": 538.52, "r²SCAN, half a hole": 538.74, "LAK, whole hole": 538.5}, {"member": "cell 7, O 157 (In3Ga)", "r²SCAN, whole hole": 538.41, "r²SCAN, half a hole": 538.7, "LAK, whole hole": 538.4}, {"member": "cell 7, O 74 (InGaZn2)", "r²SCAN, whole hole": 538.24, "r²SCAN, half a hole": 538.6, "LAK, whole hole": 538.21}, {"member": "cell 7, O 77 (InGa2)", "r²SCAN, whole hole": 538.46, "r²SCAN, half a hole": 538.82, "LAK, whole hole": 538.45}, {"member": "cell 7, O 92 (InGa2Zn)", "r²SCAN, whole hole": 538.95, "r²SCAN, half a hole": 539.28, "LAK, whole hole": 538.94}, {"member": "cell 8, O 102 (InGa2)", "r²SCAN, whole hole": 538.5, "r²SCAN, half a hole": 538.85, "LAK, whole hole": 538.43}, {"member": "cell 8, O 130 (InGa2)", "r²SCAN, whole hole": 538.6, "r²SCAN, half a hole": 538.98, "LAK, whole hole": 538.57}, {"member": "cell 8, O 140 (In2GaZn)", "r²SCAN, whole hole": 538.73, "r²SCAN, half a hole": 539.07, "LAK, whole hole": 538.73}, {"member": "cell 8, O 141 (In3Zn)", "r²SCAN, whole hole": 538.32, "r²SCAN, half a hole": 538.6, "LAK, whole hole": 538.34}, {"member": "cell 8, O 164 (InGaZn)", "r²SCAN, whole hole": 538.44, "r²SCAN, half a hole": 538.71, "LAK, whole hole": 538.41}, {"member": "cell 8, O 167 (InGa2)", "r²SCAN, whole hole": 539.18, "r²SCAN, half a hole": 539.53, "LAK, whole hole": 539.16}, {"member": "cell 8, O 88 (In2GaZn)", "r²SCAN, whole hole": 538.05, "r²SCAN, half a hole": 538.3, "LAK, whole hole": 538.02}, {"member": "cell 8, O 98 (InGaZn2)", "r²SCAN, whole hole": 538.57, "r²SCAN, half a hole": 538.86, "LAK, whole hole": 538.53}], "agreement": {"margin": 0.1, "all methods": {"on_each_member's_sign": {"agree": 64, "disagree": 0}, "on_each_pair's_order": {"agree": 1403, "disagree": 9, "too_close_to_tell": 604}}, "r²SCAN, half a hole against r²SCAN, whole hole": {"on_each_member's_sign": {"agree": 64, "disagree": 0}, "on_each_pair's_order": {"agree": 1429, "disagree": 8, "too_close_to_tell": 579}, "mean_difference": 0.281, "mean_absolute_difference_as_percent_of_the_mean_size": 0.1, "mean_absolute_difference_in_changes_between_members_as_percent_of_their_mean_size": 35.5}, "LAK, whole hole against r²SCAN, whole hole": {"on_each_member's_sign": {"agree": 64, "disagree": 0}, "on_each_pair's_order": {"agree": 1548, "disagree": 0, "too_close_to_tell": 468}, "mean_difference": -0.0284, "mean_absolute_difference_as_percent_of_the_mean_size": 0.0, "mean_absolute_difference_in_changes_between_members_as_percent_of_their_mean_size": 7.9}}}]}